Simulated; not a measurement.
{"formula": "Cd3P2", "space_group": "P4_2/nmc", "property": "the gap in a hybrid made for molecules, with unscreened exchange at long range", "method": {"name": "a long-range corrected hybrid, starting from the crystal as relaxed in r²SCAN", "program": "dft", "settings": {"hybrid": "CAM-B3LYP"}, "run_in": "CAM-B3LYP", "as_run": ["The DFT code calculated the crystal as relaxed in r²SCAN, with no atom moved, in CAM-B3LYP, which has 19% exact exchange at short range and 65% at long range, with parameters fitted to molecules."], "in_general": "CAM-B3LYP (Yanai et al., 2004) and LC-ωPBE (Vydrov and Scuseria, 2006) lack a crystal's screening. Spin–orbit coupling and zero-point motion are left out. Allowing for those, in our tests CAM-B3LYP's gaps were 1 to 3 eV too wide in semiconductors and main-group oxides, and LC-ωPBE's 4 to 5, reaching 5 and 7 with partly filled d shells. CAM-B3LYP was within about 1 eV in alkali halides and alkaline-earth fluorides. The DFT code gives the levels and the moments. Our own scripts find the band edges, taking levels between the k-mesh's points from a like hybrid of shorter range.", "caveats": ["This is the tetragonal Cd₃P₂, of the Zn₃P₂ type. It has also been described as cubic."]}, "notes": ["The DFT code calculated the crystal as relaxed in r²SCAN, with no atom moved, in CAM-B3LYP, which has 19% exact exchange at short range and 65% at long range, with parameters fitted to molecules."], "structure": {"origin_choice": 2, "cell": {"a": 8.788, "c": 12.341}, "sites": [["Cd", "8g", 0.25, 0.0398, 0.1325], ["Cd", "8g", 0.25, 0.5068, 0.3998], ["Cd", "8g", 0.25, 0.5355, 0.8511], ["P", "4c", 0.75, 0.25, 0.0073], ["P", "4d", 0.25, 0.25, 0.4906], ["P", "8f", 0.0075, 0.9925, 0.25]], "relaxed_in": "r²SCAN", "starting_structure": "a calculated one from the Materials Project"}, "values": {"band_gap_by_CAM-B3LYP_in_eV": 2.94}, "notes_on_the_results": {"notes": ["Band gap (CAM-B3LYP): 2.94 eV, direct, at Γ. r²SCAN's own gap is 0.38 eV, and direct."]}, "run_times": {"this_calculation": ["CAM-B3LYP single point (40 atoms, 8 k-points): 2.8 min on 32 vCPUs (AMD EPYC).", "The DFT code, double-range-separated hybrid single point with band energies (40 atoms, 8 k-points, bands at 2 k-points): 5.9 min on 32 vCPUs (Intel Xeon).", "Together these used 4.6 vCPU-hours."]}}